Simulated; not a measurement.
{"formula": "RbS3", "space_group": "P-1", "property": "lattice thermal conductivity", "of": {"temperature_K": 300}, "method": {"name": "the phonons' Boltzmann equation with three-phonon, four-phonon and isotope scattering, and wave-like tunnelling between branches, on forces from r²SCAN+rVV10", "program": "The DFT code, phono3py 4.13 and FourPhonon 1.3, with our own scripts for the force constants", "known_error": "In our tests near 300 K, some in PBEsol, crystals that were too anharmonic for this method or had imaginary modes came out at 0.3 to 4 times the measured value."}, "notes": ["An element's sites are numbered in the order in which the structure lists them.", "Wavevectors q are in the reciprocal axes of the conventional cell."], "caution": "Some of these results are doubtful; see the notes after them.", "values": {"conductivity_W_per_m_K": null}, "structure": {"cell": {"a": 6.251, "b": 6.739, "c": 6.774, "alpha": 89.16, "beta": 117.64, "gamma": 106.23}, "sites": [["Rb", "2i", -0.0545, 0.2902, 0.23], ["S", "2i", -0.0597, 0.1826, 0.7296], ["S", "2i", 0.318, 0.2409, 0.8621], ["S", "2i", 0.4737, 0.4691, 0.7387]], "relaxed_in": "r²SCAN+rVV10", "starting_structure": "a calculated one from the Alexandria database"}, "ground_state": {"method": "r²SCAN+rVV10", "program": "dft", "energy_above_hull_meV_per_atom": 38, "magnetic_order": "none"}, "notes_on_the_results": {"notes": ["The conductivity isn't settled, since at 300 K the calculated widths of its phonons are on average 18.8% of their frequencies, counting none as over 100%, and we trust this perturbation theory only up to 8%. Without four-phonon scattering, whose calculated rates are unsure once they are so high, the mean width would be 9.5%. The fitted force constants give no imaginary phonon.", "The solution itself came to 0.49 W/(m K), as a mean over directions. That and the figures below may be far off, and count as no values. In our tests, crystals that were too anharmonic mostly came out at 0.4 to 0.9 times their measured conductivities, but CuI at 4 times. The force constants were fitted to the forces in 178 randomly displaced supercells, with Born charges found by perturbation theory with r²SCAN.", "By direction, the solution came to 0.45 W/(m K) along a, 0.52 along b and 0.53 along c, and its principal values are 0.37, 0.40 and 0.70. The lowest lies 25° from the normal to b and c.", "The heat capacity is 1.24 MJ/(m³ K). In displacements as large as classical thermal motion's, the cubic forces are 22% of the harmonic ones. The strongest bonds set that figure, which says little of a loosely held atom. Over all the modes, most of which carry little heat, the phonons' widths are on average 18.8% of their frequencies, and would be 9.5% without four-phonon scattering. Four-phonon collisions make 35% of the scattering of those that carry the heat.", "Half of the heat is carried by phonons below 23 cm⁻¹, and nine tenths below 71, in a spectrum that reaches 581 and whose widest gap runs from 267 to 494. Half is carried by free paths of over 3.6 nm, in modes that hold 0.96% of the heat capacity. Half is carried by phonons that are faster than 1.6 km/s, and half by those that live longer than 2.0 ps. These medians follow whichever modes still carry the heat, so more scattering can raise them.", "By frequency, in steps of 10 cm⁻¹ from zero, the shares of the heat are 10, 33, 16, 10, 8, 7, 5, 4, 2 and 1%, with 4% above 100. By branch, counted from the lowest at each wavevector, the first 6 carry 23, 28, 23, 6, 3 and 4%, and the other 18 together 13%.", "These are the 8 modes with the largest shares of the heat on this mesh of 1,331 wavevectors, each with its number of equivalent wavevectors, its frequency, speed and lifetime, and their joint share: branch 3 at q = (1/11, 0, −1/11), ×2, 16 cm⁻¹, 3.1 km/s, 8.9 ps, 2.1%; branch 3 at q = (1/11, −1/11, 0), ×2, 19 cm⁻¹, 3.0 km/s, 9.3 ps, 2.1%; branch 2 at q = (0, 1/11, 0), ×2, 6 cm⁻¹, 1.4 km/s, 47 ps, 2.0%; branch 3 at q = (−1/11, 1/11, 1/11), ×2, 19 cm⁻¹, 2.9 km/s, 11 ps, 2.0%; branch 3 at q = (1/11, 0, 0), ×2, 15 cm⁻¹, 2.8 km/s, 8.3 ps, 1.6%; branch 3 at q = (0, 1/11, 1/11), ×2, 20 cm⁻¹, 2.8 km/s, 10 ps, 1.5%; branch 3 at q = (0, 1/11, 0), ×2, 16 cm⁻¹, 3.5 km/s, 5.5 ps, 1.5%; branch 1 at q = (0, 1/11, 0), ×2, 4 cm⁻¹, 0.90 km/s, 69 ps, 1.2%. The modes nearest Γ also stand for the longer waves that the mesh misses, so their shares, and those of the lowest frequencies, depend on the mesh. The four-phonon rates are sampled at random, so the lifetime and share of a mode that is scattered mostly that way can be far off.", "It would be 32% higher without four-phonon scattering, the same with one isotope of each element, and the same by relaxation times, which treat every collision as resisting the flow. Tunnelling between modes gives 60% of it, or 0.29 W/(m K), which is left out of the shares of the heat above. Our own correction for the longest sound waves, which phono3py's mesh samples poorly, gives 5% of the conductivity. In grains of 100 nm, whose walls scatter every phonon, it is 0.47 W/(m K), or 96% as much. That includes 0.29 W/(m K) of tunnelling, which was calculated again with the walls' scattering added to the modes' widths. Of the heat in those grains, tunnelling aside, half is carried below 26 cm⁻¹ and nine tenths below 73, and the lowest three branches carry 72%. With tunnelling, the conductivity within such a grain is 0.43 W/(m K) along a, 0.50 along b and 0.51 along c. Tunnelling isn't calculated again for the mean values without four-phonon scattering and with one isotope of each element, but is held at 0.29 W/(m K).", "By the fitted force constants, the lowest optical mode at Γ is 40 cm⁻¹, with 83% of its kinetic energy on S (48% on S3 and 29% on S2) and 17% on Rb; and the lowest mode of the waves that double the cell, at q = (0, 1/2, 0), is 12 cm⁻¹, moving the atoms mostly along a, with 57% of its kinetic energy on S (22% on S2 and 20% on S3) and 43% on Rb. Under 40 cm⁻¹ the fit can be off by tens of cm⁻¹, and can hide a weak instability. A mode can be low because its atoms are heavy, so these shares needn't show which atom is held most loosely.", "At 300 K its phonons are strongly damped. Heat then also shifts their frequencies, which is left out, and can change the value by a third or more.", "In its harmonic spectrum, by frozen waves, a mode at Γ or on the zone's boundary is too soft, beside the calculation's noise, to be sure of its frequency or that it's real.", "The remaining notes are on the crystal's structure and ground state.", "The crystal's relaxation moved far from the starting structure.", "Another structure of this formula, one built by analogy with a form of CsS₃, in space group P-1 too but with its atoms arranged differently, lies 35 meV per atom below the crystal.", "At its size, the gap in r²SCAN+rVV10 is typically 20 to 40% too narrow, by our tests, and can be under half the real one."]}, "run_times": {"this_property": ["Drawing of randomly displaced supercells: 1 s on 4 vCPUs (AMD EPYC).", "r²SCAN+rVV10 single point, 170 runs: from 3 s (24 atoms, 12 k-points) to 32 s (40 atoms, 16 k-points) on 16 vCPUs, summing to 27 min.", "r²SCAN+rVV10 single point, 12 runs (24 atoms): from 14 s to 21 s (both of those: 9 k-points) on 4 vCPUs (Intel Xeon), summing to 3.7 min.", "r²SCAN DFPT permittivity and Born charges with their ground state (8 atoms, 120 k-points, further k-points of its own for the field's response): 46 s on 16 vCPUs (Intel Xeon).", "phono3py and FourPhonon, phonon Boltzmann transport with three-phonon scattering and randomly sampled four-phonon processes, after a fit of force constants to given forces (8 atoms, 1,331 three-phonon q-points): 8.6 min on 16 vCPUs (AMD EPYC).", "Together these used 9.9 vCPU-hours."]}}